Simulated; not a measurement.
{"formula": "SrMnIrAs2", "space_group": "I-4m2", "property": "relaxed structure and formation energy", "method": {"name": "r²SCAN", "program": "dft", "known_error": "On magnetic metals in our tests, it missed measured formation enthalpies by 0.08 eV per atom and volumes by 2% on average. Its competing phases and elements may have used any of our builds. Put on one zero, their energies agreed within 0.13 meV per atom in nine of ten, but about one magnetic run in fifty ended in another state."}, "notes": ["The values with spin–orbit coupling rest on a further run, with no atom moved and the spins started along c. All the others leave it out.", "The hull is built from a list of measured and predicted phases of these elements, in the same method. Most of those were relaxed by a learned potential and then loosely by DFT, which in a few left the potential's cell as it was.", "In our tests the cohesive energies of 22 transition metals missed by 0.4 eV per atom on average, and a compound carries its elements' errors in proportion.", "The states at the Fermi level are averaged over about 0.1 eV.", "Our list of phases has no other structure of this formula, so none was compared.", "r²SCAN can give a metal moments that are too large, or that the real one lacks, and can choose the wrong order."], "caution": "Some of these results are doubtful; see the notes after them.", "structure": {"cell": {"a": 4.012, "c": 12.526}, "sites": [["Sr", "2a", 0, 0, 0], ["Mn", "2c", 0, 0.5, 0.25], ["Ir", "2d", 0, 0.5, 0.75], ["As", "4e", 0, 0, 0.368]], "relaxed_in": "r²SCAN", "before_relaxation": {"source": "a calculated one from the Open Quantum Materials Database", "space_group": "I-4m2", "cell": {"a": 4.106, "c": 11.634}, "sites": [["Sr", "2a", 0, 0, 0], ["Mn", "2c", 0, 0.5, 0.25], ["Ir", "2d", 0, 0.5, 0.75], ["As", "4e", 0, 0, 0.3592]]}}, "values": {"formation_energy_eV_per_atom": -0.755, "energy_above_hull_meV_per_atom": 98, "cohesive_energy_eV_per_atom": 4.33, "band_gap_eV": 0.0, "states_at_fermi_level_per_eV_per_atom": 0.44, "unenhanced_sommerfeld_coefficient_mJ_per_K2_per_mol_of_atoms": 1.04, "density_g_per_cm3": 7.98, "volume_Å3_per_atom": 20.16, "magnetic_order": "antiferromagnetic", "kind_of_order_is_decided_in_this_method": true, "net_moment_μB_per_formula_unit": 0.0, "formation_energy_with_spin_orbit_eV_per_atom": -0.749, "band_gap_with_spin_orbit_eV": 0.0, "states_at_fermi_level_with_spin_orbit_per_eV_per_atom": 0.46, "dimensions_of_bonding": 3, "is_polar": false, "nearest_neighbours_Å": {"Ir–As": 2.49, "Mn–As": 2.49, "Sr–As": 3.28}, "neighbours": {"Sr": "8 As at 3.28 Å [SrAs₈ cube]", "Mn": "4 As at 2.49 Å and 4 Ir at 2.84 Å [MnAs₄ tetrahedron]", "Ir": "4 As at 2.49 Å and 4 Mn at 2.84 Å [IrAs₄ tetrahedron]", "As": "2 Mn at 2.49 Å, 2 Ir at 2.49 Å and 4 Sr at 3.28 Å"}, "shortest_distances_of_other_pairs_Å": {"Sr–Mn": 3.72, "Sr–Ir": 3.72}, "lowest_mixture_of_other_formulas": [{"formula": "Sr2MnAs2", "space_group": "Ibam", "share_of_atoms": 0.5, "formation_energy_eV_per_atom": -1.185, "structure_is_from": "Alexandria"}, {"formula": "IrAs2", "space_group": "P2_1/c", "share_of_atoms": 0.3, "formation_energy_eV_per_atom": -0.555, "structure_is_from": "the Materials Project"}, {"formula": "MnIr", "space_group": "P4/mmm", "share_of_atoms": 0.2, "formation_energy_eV_per_atom": -0.471, "structure_is_by_analogy": true}], "energy_above_that_mixture_meV_per_atom": 98}, "notes_on_the_results": {"notes": ["DFT reaches this structure both by itself and after a learned potential has taken the relaxation's first steps. No distortion of lower symmetry was looked for, except any that an order of spins or orbitals brings, so the crystal may be unstable against one.", "Through its 8 As, Sr shares faces with 4 Sr, edges with 4 Sr, 4 Mn and 4 Ir, and corners with 8 Mn and 8 Ir. Through its 4 As, Mn shares edges with 4 Sr and 4 Ir, and corners with 8 Sr and 4 Mn (Mn–As–Mn 107°). Through its 4 As, Ir shares edges with 4 Sr and 4 Mn, and corners with 8 Sr and 4 Ir (Ir–As–Ir 107°).", "The formation energy is relative to fcc Sr (ferromagnetic in r²SCAN, unlike the real metal; the moments lower that metal by about 8 meV per Sr atom), antiferromagnetic δ-Mn (lower in r²SCAN than its usual form), fcc Ir and black As (not its usual form).", "In its magnetic order, a distortion shifts atoms by up to 0.02 Å, which is averaged out in the structure that is given."]}, "run_times": {"relaxation_and_ground_state": ["The learned potential PET-OMat, first guess at the structure, which DFT may not use (5 atoms): 10 s on 4 vCPUs (Intel Xeon).", "r²SCAN single point, 11 runs (spin-polarised): from 8 s (5 atoms, 100 k-points) to 27 s (10 atoms, 200 k-points, light settings) on 4 vCPUs, summing to 3.0 min.", "r²SCAN single point, 4 runs (10 atoms, spin-polarised): from 12 s (144 k-points, light settings) to 24 s (480 k-points) on 16 vCPUs, summing to 65 s.", "r²SCAN relaxation, 3 runs (5 atoms, spin-polarised): from 11 s (147 k-points, 2 steps) to 28 s (400 k-points, 5 steps) on 4 vCPUs, summing to 56 s.", "r²SCAN relaxation, 3 runs (10 atoms, spin-polarised): from 15 s (200 k-points, 5 steps) to 25 s (225 k-points, 7 steps) on 16 vCPUs (AMD EPYC), summing to 59 s.", "r²SCAN single point with band energies (10 atoms, 480 k-points, bands at 320 k-points, spin-polarised): 62 s on 16 vCPUs (AMD EPYC).", "r²SCAN single point with density of states (10 atoms, 135 k-points, 1,080-point k-mesh for the density of states, spin-polarised): 25 s on 16 vCPUs (AMD EPYC).", "r²SCAN+SOC single point with density of states (10 atoms, 135 k-points, 1,080-point k-mesh for the density of states): 77 s on 16 vCPUs (AMD EPYC).", "Together these used 93 vCPU-minutes."]}}